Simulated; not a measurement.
{"formula": "AgP2", "space_group": "P2_1/c", "property": "quasiparticle band gap", "method": {"name": "G₀W₀ from r²SCAN with the DFT code's correction for the incomplete basis, without phonons or spin–orbit coupling, but for the values that name the coupling", "program": "The DFT code, with the basis correction from", "known_error": "In our tests on 29 compounds of Ag, G₀W₀ from r²SCAN with the basis correction and the self-energy's diagonal alone missed 16 measured band gaps by 0.2 eV on average (by 7% in the median) and by 0.4 at worst, and was too wide in 4 and too narrow in 12. It lay from 0.27 eV below to 0.70 eV above the 13 measured optical gaps, which excitons can lower, and differed from them by 9% in the median. Spin–orbit coupling was included in those tests."}, "notes": ["For the gap with spin–orbit coupling, each band edge is moved as the coupling moves it in r²SCAN.", "Coordinates of k are in the reciprocal axes of the conventional cell."], "values": {"band_gap_eV": 1.2, "gap_type": "indirect", "valence_top_at": "zone-boundary point k = (0.5, 0, 0)", "conduction_bottom_at": "near k = (0.08, 0, 0.2)", "least_direct_gap_eV": 1.36, "least_direct_gap_at": "zone-boundary point k = (0.5, 0, 0)", "numerical_error_eV": 0.25, "quasiparticle_weight_at_valence_top": 0.77, "quasiparticle_weight_at_conduction_bottom": 0.78, "gap_between_the_same_states_in_r²SCAN_eV": 0.81, "gap_between_the_same_states_with_bare_exchange_eV": 5.8, "band_gap_with_spin_orbit_eV": 1.2, "least_direct_gap_with_spin_orbit_eV": 1.36}, "structure": {"cell": {"a": 6.212, "b": 5.083, "c": 7.842, "beta": 113.36}, "sites": [["Ag", "4e", 0.142, 0.0494, 0.4016], ["P", "4e", 0.276, 0.7298, 0.6998], ["P", "4e", 0.4114, 0.0942, 0.0843]], "relaxed_in": "r²SCAN", "starting_structure": "a measured one from the Crystallography Open Database"}, "ground_state": {"method": "r²SCAN", "program": "dft", "energy_above_hull_meV_per_atom": 0, "band_gap_eV": 0.81, "magnetic_order": "none"}, "notes_on_the_results": {"notes": ["On 64 k-points, with the screening and the empty bands cut off at 100 eV, G₀W₀'s gap is an unconverged 1.08 eV between the final edge states. Extrapolating the mesh, from 32 and 64 points, changes that by 0.00 eV. The DFT code's own correction for the incomplete basis, taken from two further runs on that finer mesh, one without it and one with it and with the program's own choice of bands and screening cutoff, changes it by +0.13 eV. An edge lies between the mesh's points, where the correction is interpolated. The numerical error is about ±0.25 eV, mostly from the basis. The basis's share of that error isn't measured for this crystal, but is taken as 40% of the correction, and at least 0.25 eV.", "The compact d levels of Ag converge very slowly with the basis in GW, so where they form a band edge, the gap rests on the DFT code's correction for that basis, and may be off by a few tenths of an eV.", "Spin–orbit coupling changes r²SCAN's gap by under 0.02 eV.", "As is usual, this G₀W₀ takes only the self-energy's diagonal, and linearises the quasiparticle equation. The weights Z are from the runs without the basis correction.", "The DFT code gives the quasiparticle levels and their correction for the basis, and our own scripts extrapolate them in k-points and interpolate them onto a denser mesh of k-points."]}, "run_times": {"this_property": ["G₀W₀@r²SCAN quasiparticle energies with their ground state, 2 runs (12 atoms, 574 bands, 100 eV screening cutoff): 20 s (32 k-points) and 47 s (64 k-points) on 16 vCPUs (AMD EPYC).", "r²SCAN single point with band energies, 2 runs (12 atoms, 96 k-points): 8 s (bands at 2 k-points) and 18 s (bands at 22 k-points) on 4 vCPUs.", "G₀W₀@r²SCAN quasiparticle energies without the basis correction, with their ground state (12 atoms, 64 k-points, 574 bands, 100 eV screening cutoff): 4.3 min on 4 vCPUs (Intel Xeon).", "G₀W₀@r²SCAN quasiparticle energies with the basis correction, with their ground state (12 atoms, 64 k-points, 357 bands, 100 eV screening cutoff): 3.7 min on 4 vCPUs (Intel Xeon).", "r²SCAN+SOC single point with band energies (12 atoms, 72 k-points, with a search for the band edges over many further k-points): 55 s on 4 vCPUs (Intel Xeon Platinum 8488C).", "Together these used 55 vCPU-minutes."]}}